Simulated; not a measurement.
{"formula": "Pr3CBr5", "space_group": "P-1", "property": "electric field gradients and quadrupole couplings", "method": {"name": "r²SCAN+rVV10", "program": "our DFT code", "known_error": "In our tests on 74 crystals, 83 quadrupole couplings of various elements lay typically 10% from the measured ones, and within 25% four times in five, though small ones can be far off."}, "notes": ["The gradients are for atoms at rest. Vzz is the tensor's principal value of largest size. A coupling is the size of eQVzz/h, for the isotope's tabulated quadrupole moment Q (Stone, IAEA, INDC(NDS)-0833, 2021). A site's number counts its element's sites in the structure's order.", "Any hyperfine field from the 4f moments of Pr is left out.", "The remaining notes are on the crystal's structure and ground state.", "Pr is calculated as trivalent, with its 4f electrons held in the core, so their moment and levels are left out. Its PAW file is pslibrary's, regenerated with an added f projector that was set by agreement with VASP."], "caution": "Some of these results are doubtful; see the notes after them.", "values": {"sites": {"Pr1": {"Vzz_1e21_V_per_m2": null}, "Pr2": {"Vzz_1e21_V_per_m2": null}, "Pr3": {"Vzz_1e21_V_per_m2": null}, "C": {"Vzz_1e21_V_per_m2": -2.56, "asymmetry": 0.01}, "Br1": {"Vzz_1e21_V_per_m2": 8.69, "asymmetry": 0.96, "Vzz_axis": "towards a neighbouring Pr", "isotope": "79Br", "quadrupole_coupling_size_MHz": 64.8, "highest_NQR_line_MHz": 37.1}, "Br2": {"Vzz_1e21_V_per_m2": -2.47, "asymmetry": 0.64, "Vzz_axis": "at 54° to its shortest bond (to Pr)", "isotope": "79Br", "quadrupole_coupling_size_MHz": 18.5, "highest_NQR_line_MHz": 9.85}, "Br3": {"Vzz_1e21_V_per_m2": -10.7, "asymmetry": 0.64, "Vzz_axis": "at 86° to its shortest bond (to Pr)", "isotope": "79Br", "quadrupole_coupling_size_MHz": 80.1, "highest_NQR_line_MHz": 42.7}, "Br4": {"Vzz_1e21_V_per_m2": -5.97, "asymmetry": 0.24, "Vzz_axis": "at 86° to its shortest bond (to Pr)", "isotope": "79Br", "quadrupole_coupling_size_MHz": 44.6, "highest_NQR_line_MHz": 22.5}, "Br5": {"Vzz_1e21_V_per_m2": 5.77, "asymmetry": 0.56, "Vzz_axis": "towards a neighbouring Pr", "isotope": "79Br", "quadrupole_coupling_size_MHz": 43.1, "highest_NQR_line_MHz": 22.6}}}, "structure": {"cell": {"a": 7.6, "b": 9.065, "c": 9.129, "alpha": 108.37, "beta": 97.8, "gamma": 106.31}, "sites": [["Pr", "2i", 0.0243, 0.2129, 0.4151], ["Pr", "2i", 0.1121, 0.5416, 0.2637], ["Pr", "2i", 0.4003, 0.6598, 0.7061], ["C", "2i", 0.0932, 0.5347, 0.5464], ["Br", "2i", 0.0963, 0.8746, 0.3184], ["Br", "2i", 0.1668, 0.2202, 0.1296], ["Br", "2i", 0.2639, 0.5858, 0.9709], ["Br", "2i", 0.3623, 0.9829, 0.7865], ["Br", "2i", 0.4534, 0.3156, 0.5879]], "relaxed_in": "r²SCAN+rVV10", "starting_structure": "a calculated one from the Materials Project"}, "ground_state": {"method": "r²SCAN+rVV10", "program": "our DFT code", "energy_above_hull_meV_per_atom": 0, "magnetic_order_without_4f_moments": "none"}, "notes_on_the_results": {"notes": ["In 10²¹ V/m², Vzz comes out as +7.93 (asymmetry 0.98) at Pr1, +9.08 (asymmetry 0.92) at Pr2 and −16.5 (asymmetry 0.26) at Pr3. That isn't given as a value, since the 4f electrons are frozen as a round shell, which leaves out their own gradient.", "By Löwdin's projections, Br1's p orbital along the axis of Vzz holds 1.73 electrons, and the two across it 1.83 each on average; Br3's p orbital along the axis of Vzz holds 1.88 electrons, and the two across it 1.76 each on average; Br4's p orbital along the axis of Vzz holds 1.86 electrons, and the two across it 1.77 each on average. These counts move charge from anions to cations, so they compare only between sites with like neighbours, and to about 0.03 electron. In our tests an imbalance of under 0.2 electron followed the gradient poorly.", "Where the asymmetry is near 1, Vzz's sign and axis say little.", "The remaining notes are on the crystal's structure and ground state.", "Learned potentials relaxed some other structures of this formula and put them higher, and DFT didn't calculate them, so one may still be lower.", "At its size, the gap in r²SCAN+rVV10 is typically 20 to 40% too narrow, by our tests, and can be under half the real one."]}, "run_times": {"this_property": ["Our DFT code, r²SCAN+rVV10 single point with electric field gradients (18 atoms, 80 k-points): 18 s on 16 vCPUs (AMD EPYC).", "Our DFT code, r²SCAN+rVV10 single point (18 atoms, 80 k-points): 26 s on 16 vCPUs (AMD EPYC).", "Together these used 12 vCPU-minutes."]}}